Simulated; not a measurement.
{"formula": "PdAu2Zn7", "space_group": "P3m1", "property": "Mössbauer parameters", "of": {"nucleus": "197Au"}, "method": {"name": "r²SCAN", "program": "dft", "known_error": "Those of linear gold(I) were 11 to 38% too small, and those of square-planar gold(III) up to 1.9 mm/s off, most of all where the measured one is near zero."}, "notes": ["Spin–orbit coupling is left out, which can move the gradients at and beside Au. In our tests it moved some heavy elements' by next to nothing, and Bi's in Bi₂Se₃ by over half.", "The line was fitted to shifts from −1.47 to +2.45 mm/s, so one outside that range may be further off."], "caution": "Some of these results are doubtful; see the notes after them.", "structure": {"cell": {"a": 4.262, "c": 10.214}, "sites": [["Pd", "1a", 0, 0, 0], ["Au", "1b", "1/3", "2/3", 0.3557], ["Au", "1c", "2/3", "1/3", 0.7126], ["Zn", "1a", 0, 0, 0.2488], ["Zn", "1a", 0, 0, 0.5315], ["Zn", "1b", "1/3", "2/3", 0.1071], ["Zn", "1b", "1/3", "2/3", 0.6149], ["Zn", "1b", "1/3", "2/3", 0.8579], ["Zn", "1c", "2/3", "1/3", 0.4417], ["Zn", "1c", "2/3", "1/3", 0.9715]], "relaxed_in": "r²SCAN", "starting_structure": "a calculated one from the Alexandria database"}, "values": {"sites": {"Au1": {"isomer_shift_mm_per_s": null, "quadrupole_splitting_mm_per_s": -0.96, "Vzz_1e21_V_per_m2": -9.09, "asymmetry": 0, "Vzz_axis": "along c (towards a neighbouring Zn)"}, "Au2": {"isomer_shift_mm_per_s": null, "quadrupole_splitting_mm_per_s": 0.16, "Vzz_1e21_V_per_m2": 1.49, "asymmetry": 0, "Vzz_axis": "along c (towards a neighbouring Zn)"}}}, "ground_state": {"method": "r²SCAN", "program": "dft", "energy_above_hull_meV_per_atom": 106, "magnetic_order": "none"}, "notes_on_the_results": {"notes": ["The parameters are for atoms at rest. Velocities are for the γ ray of 77.3 keV. The splitting has the sign of eQVzz, for the ground level's tabulated quadrupole moment Q of +547 mb (Stone, IAEA, INDC(NDS)-0833, 2021). A site's number counts its element's sites in the structure's order.", "At Au1 the isomer shift comes out as +4.08 mm/s.", "At Au2 the isomer shift comes out as +3.17 mm/s.", "At Au2, a coarser mesh of k-points changes the quadrupole splitting by 0.01 mm/s.", "By Löwdin's projections in the DFT code, Au1's d orbitals hold 9.77 electrons, and dxy + dx²−y² − (dxz + dyz)/2 − dz² is +0.01, with z along the axis of Vzz; Au2's d orbitals hold 9.79 electrons, and dxy + dx²−y² − (dxz + dyz)/2 − dz² is +0.02, with z along the axis of Vzz. These counts move charge from anions to cations, so they compare only between sites with like neighbours, and to about 0.03 electron. A positive imbalance makes Vzz more positive, but uneven p orbitals, which aren't counted, often outweigh it.", "The isomer shift is against a source in Pt, from the density at the nucleus by a straight line that is fitted to the measured shifts of 12 sites. It misses those by nearly a fifth of their range, so the shift isn't given as a value."]}, "run_times": {"this_property": ["r²SCAN single point with electric field gradients (10 atoms, 2,888 k-points): 2.1 min on 4 vCPUs (Intel Xeon).", "r²SCAN single point with electric field gradients on a coarser k-mesh as a check (10 atoms, 1,125 k-points): 33 s on 4 vCPUs (Intel Xeon).", "r²SCAN single point (10 atoms, 576 k-points): 35 s on 4 vCPUs (AMD EPYC).", "Together these used 13 vCPU-minutes."]}}